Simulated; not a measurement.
{"formula": "NbNiRhCu", "space_group": "I-4m2", "property": "Bader charges", "method": {"name": "r²SCAN, with Bader's analysis of the density", "program": "our DFT code", "known_error": "In our tests on over 100 crystals, our DFT code's and VASP's mean charges of an element differed by 0.01 e in the median, and by about 0.3 e at most, in perchlorates, where our DFT code's match a calculation with all the electrons."}, "notes": ["A Bader charge is not an oxidation state: in a salt it's usually smaller, and in an alloy it also counts how the atoms share the space.", "Our own script averages the atoms' charges, and gives any maximum of the density on a bond between two like atoms of a non-metal or metalloid to those atoms.", "Electrons between the atoms, as in an electride, count as an atom's unless the density has a maximum there."], "values": {"mean_charges_e": {"Nb": 1.33, "Ni": -0.33, "Rh": -0.83, "Cu": -0.18}, "mean_basin_volumes_Å3": {"Nb": 12.6, "Ni": 12.3, "Rh": 16.5, "Cu": 11.8}}, "structure": {"cell": {"a": 3.812, "c": 7.322}, "sites": [["Nb", "2a", 0, 0, 0], ["Ni", "2c", 0, 0.5, 0.25], ["Rh", "2d", 0, 0.5, 0.75], ["Cu", "2b", 0, 0, 0.5]], "relaxed_in": "r²SCAN", "starting_structure": "a calculated one from the Alexandria database"}, "ground_state": {"method": "r²SCAN", "program": "our DFT code", "energy_above_hull_meV_per_atom": 0, "magnetic_order": "none"}, "run_times": {"this_property": ["Our DFT code, r²SCAN single point with Bader charges (4 atoms, 3,888 k-points): 33 s on 4 vCPUs (AMD EPYC)."]}}